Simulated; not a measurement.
{"formula": "GaSn2", "space_group": "R-3m", "property": "orbital make-up of the electronic states", "method": {"name": "r²SCAN, with Löwdin's projections of the states", "program": "our DFT code", "known_error": "In our tests on 61 crystals, our DFT code and VASP agreed within 0.05 eV on a centre and 1 point on a share nine times in ten, but another choice of orbitals often changes a share by 10 to 60% of itself, and typically moves a centre by 0.1 eV, or by 0.3 for an early metal's d and 0.7 for a metal's p."}, "notes": ["Our DFT code projects the states on free atoms' orbitals, made orthogonal by Löwdin's method, and our own script averages over energy, so counts and shares are approximate.", "A shell's centre is the mean energy of the middle 80% of its filled states, over all its element's atoms, and its marks are the means around their 10% and 90% points. Its count includes its share of the bonds, so a formally empty shell has one too.", "Energies are from the Fermi level, and states are counted down to −17 eV. A shell may have gaps between its marks, so its centre is a mean and needn't be a level. Weight in a distant band can pull a mark far out, and the centre too.", "Densities of states are of both spins, and are converged to about 5%, except beside narrow peaks and in dips. Those at the Fermi level are averaged over about 0.1 eV, so beside a steep edge they take in its tail.", "The rest of the states lies in shells that aren't named, such as most elements' outer s, or in no orbital, as between the atoms.", "These states are calculated without spin–orbit coupling, which would split Sn 5p.", "The remaining notes are on the crystal's structure and ground state.", "r²SCAN puts grey tin, the reference for Sn, about 0.1 eV per atom too far below white tin, the metal (against the real difference in Mehl et al., arXiv:2010.07168). So a metal's formation energy can be about 0.1 eV too high for each Sn atom, as our fit to measured intermetallics also finds, with a wide scatter. That changes its energy above the hull only where elemental Sn is a competing phase."], "values": {"filled_shells": {"Ga 4s": {"electrons_per_atom": 1.3, "centre_eV": -5.63, "lower_mark_eV": -9.6, "upper_mark_eV": -1.7}, "Ga 4p": {"electrons_per_atom": 1.9, "centre_eV": -3.79, "lower_mark_eV": -9.2, "upper_mark_eV": -0.6}, "Sn 5s": {"electrons_per_atom": 1.5, "centre_eV": -6.82, "lower_mark_eV": -10.1, "upper_mark_eV": -2.3}, "Sn 5p": {"electrons_per_atom": 2.4, "centre_eV": -3.25, "lower_mark_eV": -8.2, "upper_mark_eV": -0.6}}, "states_at_the_fermi_level_per_eV_per_atom": 0.43, "mean_states_per_eV_per_atom_in_ranges_from_the_fermi_level": {"−1.5 to 0 eV": 0.49, "−0.3 to 0 eV": 0.42, "0 to 0.3 eV": 0.45, "0 to 1.5 eV": 0.43}, "shares_at_the_fermi_level_percent": {"Sn 5p": 55, "Ga 4p": 26, "Sn 5s": 10, "Ga 4s": 6, "the rest": 2}, "states_at_the_fermi_level_per_eV_per_atom_of_its_element": {"Ga 4s": 0.078, "Ga 4p": 0.34, "Sn 5s": 0.066, "Sn 5p": 0.36}}, "structure": {"cell": {"a": 5.393, "c": 8.679}, "sites": [["Ga", "3a", 0, 0, 0], ["Sn", "6c", 0, 0, 0.3231]], "relaxed_in": "r²SCAN", "starting_structure": "a calculated one from the Alexandria database"}, "ground_state": {"method": "r²SCAN", "program": "our DFT code", "energy_above_hull_meV_per_atom": 132, "magnetic_order": "none"}, "notes_on_the_results": {"notes": ["Within 1.5 eV of the Fermi level the density of states, per eV and atom and averaged over about 0.1 eV, is highest (0.59) at −1.00 eV. Within 1.5 eV of the Fermi level it is lowest (0.36) at +0.75 eV.", "The remaining notes are on the crystal's structure and ground state.", "The crystal's relaxation began in space group C2/m with 3 atoms in the primitive cell, and ended within 0.03 Å of the higher symmetry of space group R-3m."]}, "run_times": {"this_property": ["Our DFT code, r²SCAN single point with density of states (3 atoms, 9×9×9 k-mesh, 16×16×16 k-mesh for the density of states): 16 s on 16 vCPUs (Intel Xeon)."]}}